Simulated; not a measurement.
{"material": "amorphous HfO₂", "defect": "Li in place of Hf", "method": "These results are calculated by density functional theory, in the hybrid HSE06 unless a key names another functional. The film is modelled by 6 periodic cells, with no surface, which were chosen from 12 for a low energy and a wide gap. First the learned potential PET-MAD-S 1.6 quenched them from the melt at about 70 K/ps, with springs to keep hot anions from pairing. r²SCAN then aged each by keeping whichever of over 100 local disturbances lowered it, and r²SCAN+rVV10 relaxed it to zero stress. Plain r²SCAN then relaxed its atoms once more. Each site is a random Hf atom of a cell. The film only relaxes about the defect, and isn't melted or annealed with it, so an impurity that was there during growth may be bonded otherwise. Our plane-wave PAW DFT code relaxed each charge at fixed volume and spin, first in r²SCAN (500 eV) from distorted starts and from the neighbouring charges' structures, and then in HSE06 (450 eV) from the best of those, at Γ. Spin–orbit coupling and zero-point motion are left out. Charged cells have Kumagai and Oba's correction, and vertical levels that of Gake et al., both in our own code, with the film's dielectric constants from perturbation theory in r²SCAN, at Γ in one to three of its cells.", "known_error": "In our tests, mostly on vacancies, H and main-group guests in oxides and nitrides, a site's thermodynamic level in HSE06 moved by 0.05 eV in VASP at the same structures (root mean square), by 0.2 in a cell four times as large, and by 0.2 with 60% more starts, which moved a mean of six sites by 0.1. Most hardly moved, and a few by 1 eV or more. Those starts moved HSE06's vertical levels by 0.4 eV, and formation energies in both HSE06 and r²SCAN by 0.2, apart from two sites in Si₃N₄. Where we compared them, HSE06's gaps of such cells lay from about 1.5 eV under measured ones (SiO₂ and AlN) to about 1 over (Nb₂O₅), so whether a level near an edge is in a real film's gap isn't settled.", "check_against_measurements": "In HSE06, eleven vertical levels in amorphous oxides were 0.9 eV from measured absorption, photoemission and detrapping energies (root mean square), which misses our bar of 0.6, though an absorption also has the attraction that these leave out. The error in a change was 1.2 eV, against 2.1 for predicting none. HSE06's thermodynamic levels in two silicate glasses failed against redox potentials in melts: under 80% of pairs were in order, and changes were worse than predicting none. A melt compensates each charge and these cells don't, and the errors follow the defect's charge, by about 1 eV for each unit.", "definitions": "A level is the Fermi level at which two relaxed charges are equal in energy, whatever barrier lies between them. A vertical level keeps the atoms of its first charge, and has no attraction between electron and hole. Each method's edges are its own highest filled and lowest empty levels of the same cell with nothing added. They can be tail states, and they and the film's own traps can lie on the miscoordinated atoms that a fast quench leaves. U is the level at which a charge gains an electron less that at which it loses one. It is given only at sites where every carrier is on or beside the defect, and the spin on the Li changes in both steps with no bond between anions made or broken, so its mean needn't be the difference of the mean levels. A carrier counts as spread if under about half of it lies in a sphere of 15 atoms' volume. So small a cell can't hold a shallow, hydrogen-like state. A state with no unpaired electron is spin-restricted. Each method has its own state of each charge, which is the lowest that it found, except that one with a spread carrier has to be 0.7 eV lower to count, and one with a carrier trapped elsewhere 0.5 eV. Charges that weren't tried can be lower, as the film itself can trap further carriers. A bond is any contact within 0.45 Å of the covalent radii's sum that no third atom bridges at over 80°. Formation energies have the Fermi level at the method's own valence edge, and exchange atoms with bcc Li and hcp Hf. They leave out what the glass itself gained, where undoing the defect shows a gain. If the Li held all the change, its formal valence would be the charge plus 4. An atom's spin or share is that in its Voronoi cell.", "charges_tried": ["−1", "−2", "−3"], "site": "2 of 6", "place_angstrom": [5.9, 4.32, 7.35], "bonds_of_the_Hf_that_was_there_in_r2scan": "O at 2.04, O at 2.15, O at 2.15, O at 2.15, O at 2.17, O at 2.24, O at 2.38, O at 2.69 Å", "the_host_cells_atoms_by_number_of_bonds_in_r2scan": {"Hf": {"6": 9, "7": 20, "8": 6, "9": 1}, "O": {"2": 1, "3": 37, "4": 32, "5": 2}}, "structure_before_relaxing_made_from_the_r2scan_host": {"lattice_angstrom": [[10.716, 0.198, -0.135], [0.195, 10.856, 0.181], [-0.131, 0.181, 10.721]], "positions_angstrom": {"Hf1": [1.67, 3.96, 5.41], "Hf2": [6.84, 9.04, 3.73], "Hf3": [1.4, 0.49, 5.13], "Hf4": [10.37, 1.7, 2.47], "Hf5": [6.75, 5.89, 2.44], "Hf6": [5.94, 1.47, 8.75], "Hf7": [9.3, 11.17, 10.78], "Hf8": [10.06, 5.91, 7.61], "Hf9": [9.34, 3.9, 4.69], "Hf10": [2.89, 4.46, 9.14], "Hf11": [5.94, 4.17, 10.67], "Hf12": [2.96, 1.64, 7.52], "Hf13": [10.06, 9.2, 4.92], "Hf14": [5.26, 6.97, 9.06], "Hf15": [3.14, 9.58, 9.57], "Hf16": [7.66, 6.71, 5.67], "Hf17": [6.6, 9.41, 0.5], "Hf18": [2.44, 4.19, 1.81], "Hf19": [4.82, 9.37, 6.46], "Hf20": [9.97, 4.2, 0.06], "Hf21": [1.61, 8.99, 2.24], "Hf22": [10.19, 6.52, 2.88], "Hf23": [7.77, 9.19, 8.01], "Hf24": [6.88, 1.93, 2.2], "Hf25": [0.23, 10.12, 8.13], "Hf26": [4.4, 6.13, 4.87], "Hf27": [4.11, 7.13, 1.28], "Hf28": [2.0, 7.46, 6.84], "Hf29": [1.72, 1.21, 0.14], "Hf30": [8.98, 7.84, 10.76], "Hf31": [9.47, 2.66, 7.6], "Hf32": [4.57, 2.64, 4.63], "Hf33": [1.31, 6.86, 10.36], "Hf34": [4.22, 10.75, 2.73], "Hf35": [7.54, 0.67, 5.51], "O36": [5.91, 6.32, 6.53], "O37": [1.08, 9.46, 6.24], "O38": [8.3, 10.36, 4.19], "O39": [10.89, 7.74, 1.1], "O40": [1.42, 5.94, 8.25], "O41": [3.9, 3.96, 0.49], "O42": [8.36, 4.91, 6.44], "O43": [4.77, 8.72, 10.52], "O44": [1.63, 2.27, 1.87], "O45": [2.92, 12.92, 5.52], "O46": [9.86, 4.17, 8.78], "O47": [5.77, 6.01, 0.48], "O48": [3.08, 4.05, 3.8], "O49": [10.38, 2.18, 0.23], "O50": [2.34, 2.45, 9.4], "O51": [8.77, 2.79, 3.06], "O52": [10.02, 6.48, 9.68], "O53": [5.26, 10.09, 4.49], "O54": [4.22, 5.5, 7.98], "O55": [8.57, 6.46, 1.55], "O56": [6.48, 1.84, 4.32], "O57": [3.57, 8.38, 7.98], "O58": [6.67, 10.97, 7.29], "O59": [7.33, 10.84, 9.79], "O60": [0.13, 5.08, 4.43], "O61": [7.0, 8.8, 5.87], "O62": [0.42, 2.4, 4.34], "O63": [8.83, 2.14, 5.75], "O64": [1.35, 4.74, 10.56], "O65": [10.68, 10.97, 4.02], "O66": [6.36, 8.0, 1.96], "O67": [7.37, 2.75, 7.96], "O68": [8.59, 9.35, 1.06], "O69": [3.64, 8.67, 2.54], "O70": [2.53, 3.62, 7.25], "O71": [4.54, 1.8, 2.78], "O72": [8.55, 0.98, 1.52], "O73": [10.65, 4.05, 6.44], "O74": [2.51, 5.83, 5.66], "O75": [3.22, 0.0, 0.67], "O76": [6.55, 5.36, 8.98], "O77": [4.63, 5.95, 2.85], "O78": [8.79, 7.82, 4.11], "O79": [1.26, 8.44, 8.75], "O80": [4.18, 0.38, 8.78], "O81": [0.54, 10.55, 1.32], "O82": [3.32, 10.74, 6.54], "O83": [2.19, -0.24, 3.37], "O84": [8.21, 5.38, 3.88], "O85": [5.37, 4.34, 5.25], "O86": [2.31, 6.24, 1.68], "O87": [6.34, 3.89, 2.11], "O88": [6.27, 7.04, 4.18], "O89": [4.9, 2.24, 6.76], "O90": [5.87, 8.63, 8.04], "O91": [10.81, 4.87, 1.8], "O92": [6.27, 1.91, 0.17], "O93": [0.72, 1.14, 7.0], "O94": [8.09, 4.01, 0.23], "O95": [6.27, 10.57, 2.16], "O96": [10.72, 7.36, 6.23], "O97": [2.37, 8.43, 0.4], "O98": [3.75, 7.97, 5.53], "O99": [9.25, 10.14, 6.7], "O100": [8.51, 7.34, 7.49], "O101": [0.61, 8.02, 3.7], "O102": [9.55, 9.42, 9.36], "O103": [4.92, 3.32, 8.99], "O104": [7.22, 8.08, 9.89], "O105": [3.35, 6.57, 10.04], "O106": [1.63, 10.9, 9.43], "O107": [9.58, 1.03, 8.72], "Li108": [5.9, 4.32, 7.35]}}, "gap_in_hse06_ev": 5.43, "gap_in_r2scan_ev": 4.33, "levels": [{"charges": "−1/−2", "above_valence_edge_in_hse06_ev": 2.02, "below_conduction_edge_in_hse06_ev": 3.42, "above_valence_edge_in_r2scan_ev": 1.03, "notes_on_hse06": ["Here the spin changes on the atoms beside the Li, and hardly on the Li itself."]}, {"charges": "−2/−3", "above_valence_edge_in_hse06_ev": 1.97, "below_conduction_edge_in_hse06_ev": 3.46, "above_valence_edge_in_r2scan_ev": 1.33, "notes_on_hse06": ["Here the spin changes on the atoms beside the Li, and hardly on the Li itself."]}, {"charges": "−1/−3", "above_valence_edge_in_hse06_ev": 1.99, "below_conduction_edge_in_hse06_ev": 3.44, "above_valence_edge_in_r2scan_ev": 1.18}], "vertical_levels": [{"from_charge": "−2", "to_charge": "−3", "above_valence_edge_in_hse06_ev": 3.61, "below_conduction_edge_in_hse06_ev": 1.82}, {"from_charge": "−3", "to_charge": "−2", "above_valence_edge_in_hse06_ev": 0.45, "below_conduction_edge_in_hse06_ev": 4.99}], "gained_by_the_glass_itself_in_hse06_ev": 0.47, "states_in_hse06": [{"charge": "−1", "unpaired_electrons": 0, "carriers": "on or beside the defect", "lowest_of_the_charges_tried_at_fermi_levels": "below 1.99 eV", "formation_energy_in_r2scan_ev": 8.86, "correction_included_in_hse06_ev": 0.4, "bonds_of_the_added_Li": "O at 1.87, O at 1.97, O at 1.99, O at 2.12, O at 2.31, O at 2.33 Å", "new_bonds_between_anions": ["O36–O76 at 1.43 Å"], "unpaired_electrons_tried_in_either_method": [0, 2], "starts": {"HSE06": 3, "r²SCAN": 32}, "largest_force_ev_per_angstrom": 0.044, "relaxed_positions_of_atoms_that_moved_over_0.15_angstrom": {"Hf2": [6.98, 8.84, 3.86], "Hf5": [7.01, 5.44, 1.92], "Hf6": [5.92, 1.3, 8.45], "Hf7": [8.67, 11.76, 10.62], "Hf9": [9.4, 4.03, 4.61], "Hf10": [2.69, 4.37, 9.19], "Hf11": [5.66, 3.9, 10.37], "Hf13": [10.01, 9.06, 5.0], "Hf16": [7.2, 6.54, 6.3], "Hf18": [2.27, 4.14, 1.78], "Hf20": [9.77, 4.45, 0.07], "Hf23": [7.84, 9.15, 7.87], "Hf24": [6.87, 1.73, 2.67], "Hf26": [4.2, 6.16, 4.58], "Hf29": [1.39, 1.09, 0.05], "Hf30": [9.04, 8.05, 10.62], "Hf31": [9.8, 2.56, 7.61], "Hf32": [4.63, 2.84, 4.85], "Hf35": [7.65, 0.98, 5.73], "O36": [6.66, 5.65, 8.14], "O38": [7.73, 10.79, 4.19], "O41": [3.76, 3.86, 0.45], "O42": [8.59, 5.15, 6.17], "O44": [1.53, 2.24, 1.74], "O46": [9.68, 4.19, 8.77], "O47": [5.78, 5.89, 0.26], "O48": [3.15, 4.19, 3.79], "O49": [10.05, 2.41, 0.36], "O50": [1.81, 2.52, 9.26], "O53": [5.24, 9.84, 4.47], "O54": [4.48, 5.14, 8.8], "O55": [8.74, 6.41, 1.22], "O56": [6.62, 2.37, 4.64], "O57": [3.74, 8.24, 8.01], "O58": [6.53, 10.58, 6.95], "O59": [7.15, 10.59, 9.51], "O61": [7.99, 8.48, 5.69], "O63": [9.11, 2.33, 5.73], "O65": [10.54, 10.94, 4.11], "O66": [6.5, 7.97, 2.02], "O67": [7.83, 1.75, 7.74], "O68": [8.6, 9.6, 0.75], "O70": [2.77, 3.64, 7.22], "O71": [4.67, 1.64, 3.21], "O72": [8.45, 0.97, 1.65], "O73": [10.8, 4.11, 6.51], "O75": [3.06, 0.1, 0.73], "O76": [6.71, 4.26, 8.46], "O77": [5.01, 5.89, 2.73], "O78": [8.94, 8.18, 3.46], "O80": [4.28, 0.02, 8.54], "O81": [0.47, 10.67, 1.45], "O84": [8.35, 5.44, 3.49], "O85": [5.2, 4.76, 5.56], "O87": [6.22, 3.49, 1.88], "O88": [6.04, 7.2, 4.75], "O89": [4.96, 2.05, 6.7], "O90": [6.08, 8.01, 7.42], "O92": [6.91, 1.9, -0.49], "O94": [7.82, 4.35, 0.29], "O95": [6.12, 10.76, 1.87], "O98": [3.59, 7.97, 5.53], "O99": [9.28, 10.36, 6.72], "O100": [8.58, 7.24, 7.68], "O102": [9.55, 9.34, 9.07], "O103": [4.48, 2.6, 9.12], "O105": [3.3, 6.77, 10.11], "O106": [1.92, 10.93, 9.19], "O107": [10.06, 1.07, 9.09], "Li108": [5.06, 4.04, 7.4]}}, {"charge": "−2", "unpaired_electrons": 1, "carriers": "on or beside the defect", "formation_energy_in_r2scan_ev": 9.89, "correction_included_in_hse06_ev": 1.0, "bonds_of_the_added_Li": "O at 1.90, O at 1.96, O at 1.97, O at 2.01 Å", "atoms_with_most_spin": [{"atom": "O76", "spin": 0.72, "from_the_added_atom_angstrom": 2.0, "bonds": "Li at 2.01, Hf at 2.11, Hf at 2.14 Å"}, {"atom": "O54", "spin": 0.14, "from_the_added_atom_angstrom": 1.9, "bonds": "Li at 1.90, Hf at 2.09, Hf at 2.12, Hf at 2.17 Å"}, {"atom": "O67", "spin": 0.12, "from_the_added_atom_angstrom": 4.0, "bonds": "Hf at 2.06, Hf at 2.16, Hf at 2.24 Å"}], "other_minima": [{"uncorrected_energy_over_this_in_hse06_ev": 0.45, "unpaired_electrons": 1}, {"uncorrected_energy_over_this_in_hse06_ev": 2.92, "unpaired_electrons": 1, "carriers": "some trapped elsewhere in the film"}], "unpaired_electrons_tried_in_either_method": [1], "starts": {"HSE06": 5, "r²SCAN": 23}, "largest_force_ev_per_angstrom": 0.037, "relaxed_positions_of_atoms_that_moved_over_0.15_angstrom": {"Hf5": [6.97, 5.63, 2.01], "Hf6": [6.0, 1.53, 8.57], "Hf7": [8.93, 11.58, 10.57], "Hf10": [2.76, 4.37, 9.18], "Hf11": [5.56, 3.93, 10.59], "Hf12": [3.05, 1.63, 7.7], "Hf15": [3.32, 9.53, 9.45], "Hf16": [7.37, 6.76, 5.96], "Hf18": [2.2, 4.19, 1.82], "Hf20": [9.75, 4.47, 0.1], "Hf23": [7.74, 9.37, 7.95], "Hf24": [6.75, 1.83, 2.3], "Hf26": [4.24, 6.03, 4.54], "Hf29": [1.43, 1.16, 0.01], "Hf30": [9.09, 8.1, 10.65], "Hf31": [10.02, 2.64, 7.94], "Hf32": [4.68, 2.64, 4.84], "Hf35": [7.98, 0.87, 5.39], "O36": [5.95, 6.37, 7.23], "O39": [10.95, 7.86, 1.0], "O41": [3.7, 3.89, 0.52], "O42": [8.6, 5.21, 6.22], "O44": [1.51, 2.24, 1.77], "O46": [9.61, 4.38, 8.8], "O47": [5.78, 5.94, 0.27], "O48": [3.02, 4.22, 3.76], "O49": [10.11, 2.48, 0.33], "O50": [1.47, 2.66, 9.15], "O51": [8.65, 2.47, 3.51], "O52": [10.06, 6.67, 9.58], "O53": [5.17, 9.94, 4.43], "O54": [4.73, 5.0, 8.89], "O55": [8.77, 6.52, 1.34], "O56": [6.46, 1.75, 4.46], "O57": [3.66, 8.14, 7.96], "O58": [7.05, 11.22, 7.15], "O59": [7.15, 10.72, 9.71], "O63": [8.91, 2.43, 6.21], "O64": [1.23, 4.86, 10.58], "O65": [10.6, 11.07, 4.18], "O66": [6.54, 7.88, 1.99], "O67": [8.18, 1.95, 8.83], "O68": [8.58, 9.53, 0.94], "O70": [2.75, 3.68, 7.22], "O71": [4.52, 1.73, 2.95], "O73": [10.8, 4.13, 6.58], "O75": [3.04, 0.07, 0.7], "O76": [6.51, 3.58, 8.7], "O77": [4.84, 5.88, 2.64], "O78": [8.74, 7.7, 4.23], "O80": [4.39, 0.18, 8.67], "O81": [0.45, 10.7, 1.4], "O84": [8.39, 5.21, 3.48], "O85": [5.24, 4.5, 5.28], "O87": [6.2, 3.72, 2.1], "O88": [6.08, 7.03, 4.43], "O89": [4.94, 2.09, 6.79], "O90": [5.84, 8.88, 8.1], "O94": [7.8, 4.4, 0.39], "O99": [9.39, 10.21, 6.67], "O100": [8.54, 7.49, 7.49], "O101": [0.51, 8.09, 3.6], "O102": [9.49, 9.62, 9.22], "O103": [4.11, 2.59, 9.22], "O106": [2.08, 11.0, 9.1], "O107": [10.4, 0.99, 9.22], "Li108": [5.48, 4.46, 7.23]}}, {"charge": "−3", "unpaired_electrons": 0, "lowest_of_the_charges_tried_at_fermi_levels": "above 1.99 eV", "formation_energy_in_r2scan_ev": 11.22, "correction_included_in_hse06_ev": 1.79, "bonds_of_the_added_Li": "O at 1.90, O at 1.94, O at 2.03, O at 2.14, O at 2.34 Å", "other_minima": [{"uncorrected_energy_over_this_in_hse06_ev": 0.11, "unpaired_electrons": 0}], "unpaired_electrons_tried_in_either_method": [0], "starts": {"HSE06": 3, "r²SCAN": 18}, "largest_force_ev_per_angstrom": 0.026, "relaxed_positions_of_atoms_that_moved_over_0.15_angstrom": {"Hf1": [1.72, 3.8, 5.51], "Hf5": [7.16, 5.59, 1.88], "Hf6": [6.27, 1.57, 8.64], "Hf7": [9.09, 11.41, 10.6], "Hf10": [2.59, 4.39, 9.24], "Hf11": [5.34, 3.81, 10.53], "Hf12": [3.27, 1.57, 7.68], "Hf15": [3.61, 9.6, 9.1], "Hf16": [7.34, 6.72, 5.9], "Hf18": [2.16, 4.26, 1.95], "Hf19": [4.82, 8.93, 6.22], "Hf20": [10.11, 4.31, -0.05], "Hf21": [1.66, 9.06, 1.95], "Hf22": [10.12, 6.49, 3.04], "Hf24": [6.79, 1.79, 2.24], "Hf26": [4.04, 5.99, 4.34], "Hf27": [4.33, 7.0, 1.34], "Hf28": [1.97, 7.4, 6.65], "Hf29": [1.5, 1.17, -0.03], "Hf30": [9.1, 7.99, 10.69], "Hf31": [10.05, 2.61, 7.96], "Hf32": [4.73, 2.68, 4.84], "Hf33": [1.37, 7.18, 10.06], "Hf35": [7.94, 0.81, 5.45], "O36": [6.06, 6.35, 7.32], "O37": [1.12, 9.47, 6.09], "O39": [11.13, 7.79, 0.89], "O41": [3.6, 3.97, 0.64], "O42": [8.54, 5.17, 6.18], "O44": [1.44, 2.33, 1.75], "O45": [3.08, 12.72, 5.62], "O46": [9.46, 4.38, 8.7], "O47": [5.85, 5.8, 0.17], "O49": [10.05, 2.33, 0.36], "O50": [1.02, 2.91, 9.39], "O51": [8.72, 2.58, 3.34], "O52": [10.07, 6.71, 9.48], "O53": [5.17, 9.97, 4.47], "O54": [4.42, 5.08, 8.81], "O55": [8.74, 6.91, 1.66], "O56": [6.56, 1.85, 4.46], "O57": [3.67, 7.8, 7.87], "O58": [7.09, 11.2, 7.2], "O59": [7.28, 10.66, 9.71], "O61": [6.94, 8.85, 6.02], "O63": [8.92, 2.37, 6.17], "O64": [1.25, 5.13, 10.71], "O65": [10.54, 11.07, 4.15], "O67": [8.36, 1.79, 8.83], "O68": [8.58, 9.45, 0.93], "O69": [3.69, 8.7, 2.32], "O70": [2.57, 3.49, 7.32], "O71": [4.64, 1.76, 2.94], "O73": [10.76, 4.09, 6.57], "O74": [2.49, 5.65, 5.72], "O75": [3.04, 0.2, 0.84], "O76": [6.37, 3.53, 8.86], "O77": [5.19, 5.76, 2.67], "O78": [8.61, 7.71, 4.31], "O79": [1.38, 8.5, 8.44], "O80": [4.6, 0.36, 8.91], "O82": [3.57, 10.39, 6.93], "O84": [8.36, 5.24, 3.54], "O85": [5.19, 4.55, 5.26], "O86": [2.72, 6.24, 2.49], "O87": [6.42, 3.66, 1.79], "O88": [5.77, 7.27, 4.65], "O89": [5.06, 2.18, 6.86], "O90": [5.66, 8.96, 8.14], "O92": [6.19, 1.72, 0.19], "O94": [8.32, 4.77, 0.44], "O96": [10.72, 7.38, 6.06], "O97": [2.32, 8.77, 0.03], "O98": [3.39, 7.85, 5.25], "O101": [0.41, 8.14, 3.49], "O102": [9.56, 9.54, 9.24], "O103": [3.71, 2.64, 9.42], "O105": [3.26, 6.63, 10.31], "O106": [2.26, 11.1, 9.08], "O107": [10.54, 0.88, 9.24], "Li108": [5.49, 4.41, 7.38]}}]}